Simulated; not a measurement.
{"series": "Loss of Ph from MCp2Ph as a radical, in the gas", "what_changes": "the central atom, M", "about": "These values are gathered from the members' own records, and the series may have further members that aren't given here. A pair of members is compared in the methods that have both. The methods disagree on it if two put it in opposite orders, each by more than any stated margin, and it's otherwise too close to tell if one is within that margin. Signs are counted likewise. A percentage is null where the mean size is within the margin. Agreement between methods doesn't show that they're right.", "quantities": [{"quantity": "the reaction's enthalpy at 298 K, in kJ/mol", "methods_and_checks": ["Single points, in Gaussian bases, on PBE0-D3(BJ) structures, with shared vibrational and spin–orbit terms. CCSD(T) is in a triple-zeta basis, with MP2's correction to quadruple zeta. A member may never have been made. The check that follows covers only the members that are marked as within it. On 30 measured transition metals' bond enthalpies (nearly all to F, Cl or methyl, and none of them to Zr or Hf), ωB97M-V is off by a mean of 18 kJ/mol (4.8%), and passes the marks that were set beforehand."], "members": [{"member": "YCp2Ph", "note": "The DFT code warned of YCp2 in CCSD(T) (large singles), so that method's value is less sure.", "ωB97M-V": 353.9, "PBE0-D3(BJ)": 330.5, "r²SCAN-D4": 321.7, "ωB97M(2)": 346.1, "CCSD(T)": 349.6}, {"member": "LaCp2Ph", "note": "CCSD(T) is unsure for LaCp2, whose T1 diagnostic is 0.070.", "ωB97M-V": 337.0, "PBE0-D3(BJ)": 311.5, "r²SCAN-D4": 299.5, "ωB97M(2)": 331.7, "CCSD(T)": 335.6}], "agreement": {"margin": 4.0, "all methods": {"on_each_member's_sign": {"agree": 2, "disagree": 0}, "on_each_pair's_order": {"agree": 1, "disagree": 0}}, "PBE0-D3(BJ) against ωB97M-V": {"on_each_member's_sign": {"agree": 2, "disagree": 0}, "on_each_pair's_order": {"agree": 1, "disagree": 0}, "mean_difference": -24.4, "mean_absolute_difference_as_percent_of_the_mean_size": 7.1, "mean_absolute_difference_in_changes_between_members_as_percent_of_their_mean_size": 12.4}, "r²SCAN-D4 against ωB97M-V": {"on_each_member's_sign": {"agree": 2, "disagree": 0}, "on_each_pair's_order": {"agree": 1, "disagree": 0}, "mean_difference": -34.8, "mean_absolute_difference_as_percent_of_the_mean_size": 10.1, "mean_absolute_difference_in_changes_between_members_as_percent_of_their_mean_size": 31.4}, "ωB97M(2) against ωB97M-V": {"on_each_member's_sign": {"agree": 2, "disagree": 0}, "on_each_pair's_order": {"agree": 1, "disagree": 0}, "mean_difference": -6.55, "mean_absolute_difference_as_percent_of_the_mean_size": 1.9, "mean_absolute_difference_in_changes_between_members_as_percent_of_their_mean_size": 14.8}, "CCSD(T) against ωB97M-V": {"on_each_member's_sign": {"agree": 2, "disagree": 0}, "on_each_pair's_order": {"agree": 1, "disagree": 0}, "mean_difference": -2.85, "mean_absolute_difference_as_percent_of_the_mean_size": 0.8, "mean_absolute_difference_in_changes_between_members_as_percent_of_their_mean_size": 17.2}}}, {"quantity": "the length of the bond that breaks, in Å", "methods_and_checks": ["Relaxed in PBE0-D3(BJ), in the DFT code. On 33 measured gas-phase bond lengths, PBE0-D3(BJ) is off by a mean of 0.009 Å (0.5%), and passes the marks that were set beforehand."], "members": [{"member": "YCp2Ph", "PBE0-D3(BJ)": 2.326}, {"member": "LaCp2Ph", "PBE0-D3(BJ)": 2.447}]}]}